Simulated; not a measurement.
{"formula": "TiMnRuGe", "space_group": "I-4m2", "property": "orbital make-up of the electronic states", "method": {"name": "r²SCAN, with Löwdin's projections of the states", "program": "our DFT code", "known_error": "In our tests on 61 crystals, our DFT code and VASP agreed within 0.05 eV on a centre and 1 point on a share nine times in ten, but another choice of orbitals often changes a share by 10 to 60% of itself, and typically moves a centre by 0.1 eV, or by 0.3 for an early metal's d and 0.7 for a metal's p."}, "notes": ["Our DFT code projects the states on free atoms' orbitals, made orthogonal by Löwdin's method, and our own script averages over energy, so counts and shares are approximate.", "A shell's centre is the mean energy of the middle 80% of its filled states, over all its element's atoms, and its marks are the means around their 10% and 90% points. Its count includes its share of the bonds, so a formally empty shell has one too.", "Energies are from the Fermi level, and states are counted down to −12 eV, or −17 for Ti 3d, Ge 4s and Ge 4p. A shell may have gaps between its marks, so its centre is a mean and needn't be a level. Weight in a distant band can pull a mark far out, and the centre too.", "Densities of states are of both spins, and are converged to about 5%, except beside narrow peaks and in dips. Those at the Fermi level are averaged over about 0.1 eV, so beside a steep edge they take in its tail.", "The rest of the states lies in shells that aren't named, such as most elements' outer s, or in no orbital, as between the atoms. Most metals' empty p shells aren't projected on, so their neighbours' counts and shares take in part of that weight.", "The remaining notes are on the crystal's structure and ground state.", "r²SCAN can give a metal moments that are too large, or that the real one lacks, and can choose the wrong order."], "structure": {"cell": {"a": 4.039, "c": 6.879}, "sites": [["Ti", "2a", 0, 0, 0], ["Mn", "2c", 0, 0.5, 0.25], ["Ru", "2d", 0, 0.5, 0.75], ["Ge", "2b", 0, 0, 0.5]], "relaxed_in": "r²SCAN", "starting_structure": "a calculated one from the Open Quantum Materials Database"}, "values": {"filled_shells": {"Ti 3d": {"electrons_per_atom": 2.9, "centre_eV": -2.45, "lower_mark_eV": -5.3, "upper_mark_eV": -0.7}, "Mn 3d": {"electrons_per_atom": 5.7, "centre_eV": -3.02, "lower_mark_eV": -4.8, "upper_mark_eV": -1.0}, "Ru 4d": {"electrons_per_atom": 7.5, "centre_eV": -2.94, "lower_mark_eV": -5.2, "upper_mark_eV": -1.4}, "Ge 4s": {"electrons_per_atom": 1.4, "centre_eV": -10.16, "lower_mark_eV": -11.0, "upper_mark_eV": -5.8}, "Ge 4p": {"electrons_per_atom": 3.2, "centre_eV": -4.39, "lower_mark_eV": -6.2, "upper_mark_eV": -1.4}}, "states_at_the_fermi_level_per_eV_per_atom": 0.29, "mean_states_per_eV_per_atom_in_ranges_from_the_fermi_level": {"−1.5 to 0 eV": 0.54, "−0.3 to 0 eV": 0.34, "0 to 0.3 eV": 0.98, "0 to 1.5 eV": 0.85}, "shares_at_the_fermi_level_percent": {"Mn 3d": 40, "Ti 3d": 32, "Ru 4d": 17, "Ge 4p": 4, "Ge 4s": 1, "the rest": 7}, "states_at_the_fermi_level_per_eV_per_atom_of_its_element": {"Ti 3d": 0.37, "Mn 3d": 0.47, "Ru 4d": 0.2, "Ge 4s": 0.011, "Ge 4p": 0.043}}, "ground_state": {"method": "r²SCAN", "program": "our DFT code", "energy_above_hull_meV_per_atom": 150, "magnetic_order": "antiferromagnetic"}, "notes_on_the_results": {"notes": ["Within 1.5 eV of the Fermi level the density of states, per eV and atom and averaged over about 0.1 eV, is highest (1.49) at the upper end of that range. Within 1.5 eV of the Fermi level it is lowest (0.25) at −0.05 eV.", "The remaining notes are on the crystal's structure and ground state.", "The crystal's relaxation began in space group F-43m with 4 atoms in the primitive cell, and didn't keep that symmetry."]}, "run_times": {"this_property": ["Our DFT code, r²SCAN single point with density of states (8 atoms, 405 k-points, 2,560-point k-mesh for the density of states, spin-polarised): 52 s on 16 vCPUs (AMD EPYC)."]}}